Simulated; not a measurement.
{"material": "amorphous Zn₃₉Ga₃₁In₂₅Al₅ oxide", "family": "amorphous oxide semiconductors", "design": {"base": "Zn", "second": "In", "second_percent": 25, "third": "Ga", "third_percent": 31, "fourth": "Al", "fourth_percent": 5}, "nominal_atomic_percent": {"Al": 2.17, "Ga": 13.45, "In": 10.85, "O": 56.62, "Zn": 16.92}, "method": "The learned potential PET-MAD-S 1.6 cooled 6 melts of about 98 atoms (starting temperature 3200 to 3700 K) at 71 to 82 K/ps, with its pressure corrected to DFT's, to 45% of their starting temperature, and then to 300 K in a few ps. r²SCAN+rVV10 then relaxed each glass's atoms and volume at 0 K. Springs kept the hot anions from pairing. So fast a quench leaves more disorder than a real glass has, and the composition may really crystallise or unmix. VASP then calculated the cells in r²SCAN+rVV10 at one k-point, without spin. A cell counts as relaxed if no force is over 0.15 eV/Å. A learned potential proposes how the ions follow a strain or a field, and directions in which it slides are pinned. That can leave one cell's modulus a fifth too high. The moduli are Voigt's averages, an upper bound. Neighbours are counted within 1.32 times the cation's usual distance to its three nearest anions, and their means are over the cations. The mean bond length averages each kind of bond's median. The formation energy is from the elements' crystals and molecules, whose runs had their own cutoff and k-meshes, with no correction. The electrons' responses are plain r²SCAN's. ε∞ is from our DFT code, by perturbation theory on a 3×3×3 mesh, with the cells as VASP had relaxed them. The ions' part of κ is VASP's, with Born charges from a finite field at one k-point. The spectrum is VASP's, of independent electrons on a 3×3×3 mesh, with the empty bands raised by HSE06's shift. Tauc's line is fitted where α is 30,000 to 200,000 per cm, and no gap is given where it ends well below the cells' lowest transitions. The index is at 633 nm, from our DFT code's ε∞, with that spectrum's dispersion.", "check_against_measurements": {"summary": "Against measurements on dense films and bulk glasses of oxides and oxynitrides, this method's mean error, and its root-mean-square error in a change, were: density 1% low and 5% (45 cases); Young's modulus 18% low and 21% (29 cases); index 1% high and 3% (34 cases); dielectric constant κ 3% low and 37% (76 cases); Tauc gap 13% low and 23% (31 cases, and 1 with no value). Over amorphous materials of all sorts, they were 1% high and 2% for 50 bond lengths, and 1% high and 13% for 53 coordination numbers. No formation energy or thermal conductivity was compared. Those cases had ε∞ from VASP's finite field at one k-point, so the index and κ with our DFT code's ε∞ haven't been compared with measurements.", "properties": {"density": {"bar": "met", "least_change_taken_as_resolved": "12%"}, "Young's modulus": {"bar": "missed, with an error in a change of 21% (23% among films), against a bar of 11% and 64% for predicting no change", "least_change_taken_as_resolved": "26%"}, "refractive index": {"bar": "missed, with an error in a change of 4.1% among films, against a bar of 3.5% and 19% for predicting no change", "least_change_taken_as_resolved": "7%"}, "dielectric constant κ": {"bar": "missed, with an error in a change of 37% (45% among films), against a bar of 15% and 90% for predicting no change", "least_change_taken_as_resolved": "57%"}, "mean bond length": {"bar": "missed, with an error in a change of 2.7% among films, against a bar of 2% and 22% for predicting no change", "least_change_taken_as_resolved": "4%"}, "mean coordination number": {"bar": "missed, with an error in a change of 13% (15% among films), against a bar of 10% and 69% for predicting no change", "least_change_taken_as_resolved": "17%"}}}, "density_g_per_cm3": {"mean": 5.608, "standard_error": 0.034, "cells": 6}, "youngs_modulus_gpa": {"mean": 94.466, "standard_error": 2.211, "cells": 6}, "refractive_index": {"mean": 2.025, "standard_error": 0.003, "cells": 4}, "static_dielectric_constant": {"mean": 13.144, "standard_error": 0.269, "cells": 4}, "mean_coordination": {"mean": 4.59, "standard_error": 0.028, "cells": 6}, "mean_bond_length_angstrom": {"mean": 1.994, "standard_error": 0.003, "cells": 6}, "formation_energy_ev_per_atom": {"mean": -1.843, "standard_error": 0.011, "cells": 6}, "reuss_lower_bound_on_youngs_modulus_gpa": 87.362, "neighbours": {"Al": {"O": {"number": 4.308, "median_distance_angstrom": 1.782}}, "Ga": {"O": {"number": 4.316, "median_distance_angstrom": 1.873}}, "In": {"O": {"number": 5.422, "median_distance_angstrom": 2.147}}, "O": {"Al": {"number": 0.168, "median_distance_angstrom": 1.782}, "Ga": {"number": 1.021, "median_distance_angstrom": 1.873}, "In": {"number": 1.039, "median_distance_angstrom": 2.147}, "Zn": {"number": 1.29, "median_distance_angstrom": 1.993}}, "Zn": {"O": {"number": 4.31, "median_distance_angstrom": 1.993}}}, "notes_on_the_results": {"remarks": ["HSE06's highest filled and lowest empty levels at Γ, which may be a defect's, lie 2.78, 2.77, 2.75, 2.56 eV apart in the cells. It puts the six levels on each side of the gap 1.23 eV further apart, on average, than r²SCAN does.", "No Tauc gap is given, since the fitted line ends below the cells' lowest transitions.", "The cells' own indices are 2.031, 2.021, 2.029, 2.019, and those cells' mean density is 5.635 g/cm³."]}, "run_times": ["r²SCAN response to a field in our DFT code, 4 runs (97 to 99 atoms): 26 to 28 s each on one H100."]}